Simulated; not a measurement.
{"formula": "K2TlAgBr5", "space_group": "Cmc2_1", "property": "orbital make-up of the electronic states", "method": {"name": "r²SCAN+rVV10, with Löwdin's projections of the states", "program": "our DFT code", "known_error": "In our tests on 61 crystals, our DFT code and VASP agreed within 0.05 eV on a centre and 1 point on a share nine times in ten, but another choice of orbitals often changes a share by 10 to 60% of itself, and typically moves a centre by 0.1 eV, or by 0.3 for an early metal's d and 0.7 for a metal's p."}, "notes": ["Our DFT code projects the states on free atoms' orbitals, made orthogonal by Löwdin's method, and our own script averages over energy, so counts and shares are approximate.", "A shell's centre is the mean energy of the middle 80% of its filled states, over all its element's atoms, and its marks are the means around their 10% and 90% points. Its count includes its share of the bonds, so a formally empty shell has one too.", "Energies are from the valence-band top, and states are counted down to −12 eV, or −17 for K 3p, Tl 6s, Tl 6p and Br 4p. A shell may have gaps between its marks, so its centre is a mean and needn't be a level. Weight in a distant band can pull a mark far out, and the centre too.", "The shares of the highest filled and the lowest empty state are means over any states that are degenerate with them. Those within 0.3 eV can differ, since a flatter band nearby can outweigh that state.", "The rest of the states lies in shells that aren't named, such as most elements' outer s, or in no orbital, as between the atoms. Most metals' empty p shells aren't projected on, so their neighbours' counts and shares take in part of that weight.", "These states are calculated without spin–orbit coupling, which would split Br 4p and Tl 6p.", "The remaining notes are on the crystal's structure and ground state.", "r²SCAN+rVV10 can choose the wrong magnetic order, or give one to a crystal that really has none."], "caution": "The crystal's structure or ground state is in some doubt; see the notes after the results.", "structure": {"cell": {"a": 4.432, "b": 18.7, "c": 13.49}, "sites": [["K", "4a", 0, 0.1089, 0], ["K", "4a", 0, 0.1287, 0.3858], ["Tl", "4a", 0, 0.211, 0.6805], ["Ag", "4a", 0, 0.483, 0.2352], ["Br", "4a", 0, 0.0547, 0.642], ["Br", "4a", 0, 0.2827, 0.027], ["Br", "4a", 0, 0.3055, 0.3314], ["Br", "4a", 0, 0.3685, 0.6909], ["Br", "4a", 0, 0.495, 0.926]], "relaxed_in": "r²SCAN+rVV10", "starting_structure": "a calculated one from the Alexandria database"}, "values": {"filled_shells": {"K 3p": {"electrons_per_atom": 6.0, "centre_eV": -12.9, "lower_mark_eV": -13.0, "upper_mark_eV": -12.8}, "Tl 6s": {"electrons_per_atom": 1.6, "centre_eV": -4.61, "lower_mark_eV": -6.2, "upper_mark_eV": -0.1}, "Tl 6p": {"electrons_per_atom": 1.1, "centre_eV": null, "lower_mark_eV": null, "upper_mark_eV": -2.0}, "Ag 4d": {"electrons_per_atom": 9.9, "centre_eV": -2.57, "lower_mark_eV": -3.8, "upper_mark_eV": -0.9}, "Br 4p": {"electrons_per_atom": 5.5, "centre_eV": -2.26, "lower_mark_eV": -3.8, "upper_mark_eV": -1.0}}, "shares_within_0.3_eV_of_the_valence_band_top_percent": {"Br 4p": 61, "Tl 6s": 30, "Ag 4d": 6, "the rest": 3}, "shares_within_0.3_eV_of_the_conduction_band_bottom_percent": {"Br 4p": 60, "Tl 6s": 33, "Ag 4d": 5, "the rest": 3}, "shares_of_the_highest_filled_state_percent": {"Br 4p": 61, "Tl 6s": 30, "Ag 4d": 7, "the rest": 2}, "shares_of_the_lowest_empty_state_percent": {"Br 4p": 59, "Tl 6s": 30, "Ag 4d": 5, "Tl 6p": 1, "the rest": 5}}, "ground_state": {"method": "r²SCAN+rVV10", "program": "our DFT code", "energy_above_hull_meV_per_atom": 47, "magnetic_order": "antiferromagnetic"}, "notes_on_the_results": {"notes": ["Part of Tl 6p lies far down, among the s bands, which pull its lower mark down to −14.7 eV, and can pull its centre too, which comes out at −5.57 eV, so neither is given as a value.", "The highest energy at which K 3p holds most of the states is −12.71 eV, and the next band begins 1.75 eV above that.", "The remaining notes are on the crystal's structure and ground state.", "The ground state's band edges weren't searched for again with spin–orbit coupling, so its gap with that may be too wide.", "In r²SCAN+rVV10, a gap as narrow as this crystal's is often half the real one, or less."]}, "run_times": {"this_property": ["Our DFT code, r²SCAN+rVV10 single point with density of states (36 atoms, 63 k-points, 195-point k-mesh for the density of states, spin-polarised): 20 min on 16 vCPUs (Intel Xeon)."]}}